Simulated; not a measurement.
{"formula": "NiAu3", "space_group": "I4/mmm", "property": "altermagnetism and spin splitting", "method": {"name": "r²SCAN", "program": "dft", "known_error": "Its classing of a given order agreed with a second analysis for all 137 antiferromagnets in our tests, so it is as sure as the calculated order and structure."}, "notes": ["The values leave out spin–orbit coupling."], "caution": "The crystal's structure or ground state is in some doubt; see the notes after the results.", "values": {"is_altermagnet": false, "largest_spin_moment_within_a_sphere_μB": 0.55}, "structure": {"cell": {"a": 4.009, "c": 15.774}, "sites": [["Ni", "4e", 0, 0, 0.126], ["Au", "4c", 0, 0.5, 0], ["Au", "4d", 0, 0.5, 0.25], ["Au", "4e", 0, 0, 0.3753]], "relaxed_in": "r²SCAN", "starting_structure": "a calculated one from the Alexandria database"}, "ground_state": {"method": "r²SCAN", "program": "dft", "energy_above_hull_meV_per_atom": 97, "magnetic_order": "antiferromagnetic"}, "notes_on_the_results": {"notes": ["In the calculated order, spins are opposed in all of the Ni–Ni pairs at 3.98 Å and in all at 4.01 Å. The real crystal's pattern can be another.", "It isn't an altermagnet, since a translation takes one spin's atoms to the other's, which makes the two spins' bands the same at every k-point. None of the orders that were searched is one.", "The remaining notes are on the crystal's structure and ground state.", "Another structure of this formula, one from Alexandria in space group P4/mmm, lies 43 meV per atom below the crystal.", "Only some starts reach its moments, and DFT often gives such a metal moments that the real one lacks, so this one's may not be real."]}}